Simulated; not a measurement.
{"formula": "KNaWF6", "space_group": "P-31c", "property": "band gap", "method": {"name": "HSE06, without phonons or spin–orbit coupling", "program": "dft", "known_error": "In our one test on a magnet of a 4d or 5d metal HSE06's gap was about 2 eV wider than the measured one, and in 44 magnetic insulators of 3d metals it missed by 0.7 eV on average."}, "notes": ["Spin–orbit coupling, which is left out, may change this gap.", "An atomic sphere holds only a third to three quarters of a 4d or 5d ion's spin.", "The remaining notes are on the crystal's structure and ground state.", "The gap in r²SCAN+U may be too narrow, but a U on Mo or W can also open a gap in a crystal that is really a metal.", "The magnetic orders were compared without spin–orbit coupling, which is strong on W, and can change which is lowest.", "r²SCAN+U can choose the wrong magnetic order, or give one to a crystal that really has none."], "caution": "The crystal's structure or ground state is in some doubt; see the notes after the results.", "structure": {"cell": {"a": 5.709, "c": 11.029}, "sites": [["K", "2b", 0, 0, 0], ["Na", "2c", "1/3", "2/3", 0.25], ["W", "2d", "2/3", "1/3", 0.25], ["F", "12i", 0.0428, 0.3877, 0.6474]], "relaxed_in": "r²SCAN+U (U = 3 eV on W)", "starting_structure": "a calculated one from the Alexandria database"}, "values": {"band_gap_eV": 2.08, "gap_type": "direct", "valence_top_at": "Γ", "conduction_bottom_at": "Γ", "least_direct_gap_eV": 2.08, "band_gap_with_spin_orbit_eV": null, "sizes_of_the_largest_moments_within_atomic_spheres_μB": {"W": 0.95}}, "ground_state": {"method": "r²SCAN+U", "program": "dft", "energy_above_hull_meV_per_atom": 24, "band_gap_eV": 2.32, "band_gap_with_spin_orbit_eV": 2.26, "magnetic_order": "ferromagnetic", "kind_of_order_is_decided_in_this_method": false}, "notes_on_the_results": {"notes": ["Both edges belong to the majority spin.", "HSE06 with spin–orbit coupling isn't set up here for magnets. The change that the coupling makes in r²SCAN+U would leave a gap of 2.01 eV, but what it does to this partly filled shell there needn't hold in HSE06.", "The remaining notes are on the crystal's structure and ground state.", "The lowest calculated mixture of competing phases rests on the fitted energy of W, with which that metal's compounds are usually off by 0.1 eV for each of its atoms, and seldom by over 0.3. Alloys and other metal-rich compounds of W are left out in r²SCAN+U, and one of them might lower the mixture.", "The magnetic order is undecided, since the lowest states are too close to rank with confidence."]}, "run_times": {"this_property": ["HSE06 single point, 2 runs (18 atoms, 32 k-points, spin-polarised): 21 to 32 s each on 16 vCPUs (AMD EPYC).", "PBEsol+U single point, 2 runs (18 atoms, 12 k-points, spin-polarised): 10 s each on 4 vCPUs (Intel Xeon).", "PBEsol+U search for the lowest filling of the orbitals (18 atoms, 12 k-points, spin-polarised, light settings): 57 s on 4 vCPUs (Intel Xeon).", "Together these used 19 vCPU-minutes."]}}